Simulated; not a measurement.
{"formula": "CuAu8Si2", "space_group": "Immm", "property": "Bader charges", "method": {"name": "r²SCAN, with Bader's analysis of the density", "program": "our DFT code", "known_error": "In our tests on over 100 crystals, our DFT code's and VASP's mean charges of an element differed by 0.01 e in the median, and by about 0.3 e at most, in perchlorates, where our DFT code's match a calculation with all the electrons."}, "notes": ["Sites are numbered by element in the order of the structure's list, and are given only where an element's atoms differ by 0.05 e or more.", "A Bader charge is not an oxidation state: in a salt it's usually smaller, and in an alloy it also counts how the atoms share the space.", "Our own script averages the atoms' charges, and gives any maximum of the density on a bond between two like atoms of a non-metal or metalloid to those atoms.", "Electrons between the atoms, as in an electride, count as an atom's unless the density has a maximum there.", "The values leave out spin–orbit coupling."], "values": {"mean_charges_e": {"Cu": 0.44, "Au": -0.32, "Si": 1.06}, "charges_of_unlike_sites_e": {"Au1": -0.52, "Au2": -0.41, "Au3": -0.18}, "mean_basin_volumes_Å3": {"Cu": 11.3, "Au": 19.9, "Si": 10.8}}, "structure": {"cell": {"a": 4.525, "b": 7.891, "c": 10.762}, "sites": [["Cu", "2a", 0, 0, 0], ["Au", "4h", 0, 0.2899, 0.5], ["Au", "4i", 0, 0, 0.2672], ["Au", "8l", 0, 0.3199, 0.1328], ["Si", "4j", 0.5, 0, 0.1711]], "relaxed_in": "r²SCAN", "starting_structure": "a calculated one from the Alexandria database"}, "ground_state": {"method": "r²SCAN", "program": "our DFT code", "energy_above_hull_meV_per_atom": 109, "magnetic_order": "none"}, "notes_on_the_results": {"notes": ["The remaining notes are on the crystal's structure and ground state.", "The crystal's relaxation began in space group C2/m with 11 atoms in the primitive cell, and ended within 0.03 Å of the higher symmetry of space group Immm."]}, "run_times": {"this_property": ["Our DFT code, r²SCAN single point with Bader charges (11 atoms, 539 k-points): 25 s on 16 vCPUs (Intel Xeon)."]}}